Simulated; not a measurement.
{"formula": "Sc4P3S", "space_group": "Cmmm", "property": "Bader charges", "method": {"name": "r²SCAN, with Bader's analysis of the density", "program": "our DFT code", "known_error": "In our tests on over 100 crystals, our DFT code's and VASP's mean charges of an element differed by 0.01 e in the median, and by about 0.3 e at most, in perchlorates, where our DFT code's match a calculation with all the electrons."}, "notes": ["A Bader charge is not an oxidation state: in a salt it's usually smaller, and in an alloy it also counts how the atoms share the space.", "Our own script averages the atoms' charges, and gives any maximum of the density on a bond between two like atoms of a non-metal or metalloid to those atoms.", "Electrons between the atoms, as in an electride, count as an atom's unless the density has a maximum there."], "structure": {"cell": {"a": 7.488, "b": 10.579, "c": 3.741}, "sites": [["Sc", "4g", 0.2553, 0, 0], ["Sc", "4j", 0, 0.252, 0.5], ["P", "2c", 0.5, 0, 0.5], ["P", "4e", 0.25, 0.25, 0], ["S", "2d", 0, 0, 0.5]], "relaxed_in": "r²SCAN", "starting_structure": "a calculated one from the Alexandria database"}, "values": {"mean_charges_e": {"Sc": 1.71, "P": -1.78, "S": -1.47}, "mean_basin_volumes_Å3": {"Sc": 10.5, "P": 26.9, "S": 25.3}}, "ground_state": {"method": "r²SCAN", "program": "our DFT code", "energy_above_hull_meV_per_atom": 2, "magnetic_order": "none"}, "run_times": {"this_property": ["Our DFT code, r²SCAN single point with Bader charges (8 atoms, 600 k-points): 19 s on 4 vCPUs (AMD EPYC)."]}}